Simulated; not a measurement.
{"material": "amorphous Al₆₅Zr₂₄Si₁₁ oxide", "nominal_atomic_percent": {"Al": 24.3, "O": 62.62, "Si": 4.11, "Zr": 8.97}, "how_its_cells_were_made": "The learned potential PET-MAD-S 1.6 cooled 6 melts of about 99 atoms (starting temperature 3400 to 3900 K) at 74 to 87 K/ps, with its pressure corrected to DFT's, to 45% of their starting temperature, and then to 300 K in a few ps. VASP, in r²SCAN+rVV10 without spin, then relaxed each glass's atoms and volume at 0 K. Springs kept the hot anions from pairing. So fast a quench leaves more disorder than a real glass has, and the composition may really crystallise or unmix.", "cell": "Number 3 of 6. One cell's values scatter about the glass's.", "atoms_in_the_cell": {"Al": 24, "O": 62, "Si": 4, "Zr": 9}, "structure": {"method": "A learned potential's quench, last relaxed in r²SCAN+rVV10 by our DFT code.", "cubic_cell_side_angstrom": 10.379, "positions_angstrom": {"Al": [[9.39, 0.16, 7.12], [3.29, 6.96, 4.24], [8.6, 9.63, 4.06], [4.91, 1.38, 5.47], [2.87, 3.81, 1.82], [0.03, 7.42, 0.51], [5.83, 0.46, 0.92], [9.3, 3.42, 7.99], [4.07, 3.76, 7.7], [1.37, 5.12, 6.04], [0.24, 2.18, 4.72], [2.8, 8.25, 1.58], [3.04, 3.61, 4.91], [7.57, 3.31, 4.7], [6.64, 9.81, 6.33], [5.4, 2.85, 2.79], [7.36, 4.7, 1.85], [0.73, 7.39, 3.81], [0.01, 10.28, 2.23], [6.12, 7.64, 1.08], [5.51, 9.17, 3.42], [8.77, 2.2, 2.21], [0.4, 1.35, 9.87], [4.53, 5.39, 0.42]], "O": [[5.73, 3.3, 8.29], [2.22, 8.15, 4.97], [0.39, 6.39, 5.3], [1.24, 4.22, 2.35], [6.0, 8.23, 6.73], [10.18, 6.58, 2.34], [6.01, 2.52, 4.48], [4.74, 0.93, 9.95], [2.57, 10.05, 7.21], [7.29, 8.5, 3.86], [1.7, 9.8, 1.86], [3.43, 2.92, 3.37], [2.94, 5.38, 4.92], [7.21, 5.74, 8.16], [1.34, 6.84, 8.1], [8.3, 10.13, 5.69], [4.94, 7.44, 3.93], [7.71, 9.92, 8.0], [1.7, 7.95, 0.17], [2.03, 0.57, 9.66], [8.2, 6.58, 5.94], [2.26, 7.06, 2.79], [4.83, 5.38, 8.9], [2.81, 2.18, 1.03], [8.69, 0.46, 2.82], [0.23, 1.03, 6.05], [5.68, 10.22, 4.81], [0.22, 5.59, 0.16], [7.05, 2.86, 1.99], [9.08, 2.69, 4.03], [4.67, 4.3, 1.89], [9.62, 8.96, 1.07], [7.93, 3.53, 9.16], [0.12, 8.94, 6.92], [2.59, 4.75, 7.36], [5.86, 5.53, 5.87], [10.25, 8.98, 3.82], [4.05, 2.89, 6.15], [7.95, 3.93, 6.35], [8.71, 1.81, 7.55], [0.98, 1.09, 3.54], [1.29, 3.48, 5.27], [5.81, 0.93, 6.98], [10.28, 4.85, 7.44], [0.33, 2.97, 9.11], [7.31, 4.74, 3.7], [3.3, 0.74, 4.79], [7.02, 6.51, 2.07], [2.82, 4.86, 0.29], [4.45, 7.11, 0.89], [3.73, 8.3, 8.76], [6.22, 9.29, 1.69], [6.41, 4.95, 0.27], [9.45, 7.62, 9.25], [6.68, 8.01, 9.81], [3.9, 9.32, 2.58], [10.08, 1.46, 1.1], [5.01, 1.23, 2.25], [3.14, 2.88, 8.94], [9.08, 4.15, 1.7], [10.02, 0.03, 8.96], [7.3, 0.71, 10.36]], "Si": [[3.26, 1.61, 9.92], [6.56, 4.51, 9.09], [7.28, 5.4, 6.57], [0.05, 5.06, 1.72]], "Zr": [[1.7, 10.01, 5.52], [5.36, 7.42, 8.35], [6.95, 1.57, 8.51], [1.83, 8.87, 8.62], [1.53, 4.71, 9.09], [2.95, 0.78, 2.74], [9.91, 7.05, 7.24], [6.76, 6.63, 4.22], [8.4, 9.31, 9.86]]}}, "density": {"method": "The volume that VASP's r²SCAN+rVV10 gave after the learned potential's quench.", "known_error": "It was 4% from the measured density (root mean square) in 45 oxide glasses and dense films.", "g_per_cm3": 3.82}, "thermal_conductivity": {"method": "Calculated by the harmonic theory of Allen and Feldman, in r²SCAN+rVV10 without spin, by our plane-wave PAW DFT code. That relaxed the cell's atoms again at its volume, to 0.003 eV/Å, and found its force constants by perturbation theory, at 500 eV and Γ. They were interpolated to 4×4×4 wavevectors, with the long-ranged forces of the Born charges. A mode's diffusivity sums its couplings to the others by the heat flux, and we gave that sum's delta function a Gaussian's standard deviation of 1.5 meV, which is four spacings of the lower half of the modes. The modes have Bose–Einstein statistics, and the structure is frozen at every temperature. Anharmonicity, the long free paths of sound waves, any electrons' heat and a film's interfaces are left out.", "known_error": "It usually reads low, and it failed its check on films. For about 55 bulk oxide glasses at room temperature, it gave a median 0.8 of the measured value, and 0.65 to 1.1 for eight in ten. About a quarter of those were measured as diffusivities, which we multiplied by our own heat capacities. For 19 oxide and nitride films the median was 0.8 too, but that range was 0.5 to 1.6, and it predicted the changes between one laboratory's films no better than assuming none. In–Zn and In–Ga–Zn oxides read 0.45 to 0.75, and no oxide of Hf or Zr could be checked. Other temperatures are nearly unchecked, and the cold values can be much lower still, as Si₃N₄'s was at 100 K.", "at_300_k_w_per_m_k": 1.2, "along_x_y_and_z_at_300_k_w_per_m_k": [1.22, 1.23, 1.15], "by_temperature_w_per_m_k": {"100 K": 0.469, "150 K": 0.733, "200 K": 0.937, "250 K": 1.09, "300 K": 1.2, "400 K": 1.34, "500 K": 1.42, "600 K": 1.47}}, "dielectric_response": {"method": "Perturbation theory in r²SCAN+rVV10 by our DFT code, on a shifted 2×2×2 mesh, with the ions' part from the harmonic modes at Γ. One soft mode can dominate that part in a cell.", "known_error": "These weren't themselves checked against measurements. In 356 oxide cells both constants were a median 2% above those of a method in VASP, whose static constant erred by about 25% against measured oxides. That one was 1.6 to 1.8 times too high for five of nine films with much La or Zr, and only 0.4 to 0.6 of the four highest measured constants, those of Nb₂O₅, SrTa₂O₆, LaLuO₃ and a bismuth borate.", "electronic_dielectric_constant": 3.26, "static_dielectric_constant": 11.1, "mean_born_charges_e": {"Al": 2.92, "O": -2.01, "Si": 3.19, "Zr": 4.66}}, "run_times": ["r²SCAN+rVV10 relaxation, perturbation theory with a field and Allen–Feldman sums in our DFT code (99 atoms): 433 s on 16 vCPUs (AMD EPYC)."]}